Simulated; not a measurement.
{"formula": "AgPdBr3", "space_group": "P-1", "property": "refractive index and optical absorption", "method": {"name": "r²SCAN+rVV10 by independent particles, moved to HSE06's gap, without excitons, local fields, phonons or spin–orbit coupling", "program": "dft", "known_error": "In our tests on 54 crystals with direct gaps over 1.2 eV, it missed the refractive index measured below the gap by 3% on average, while Abbe numbers were about a quarter too high, and absorption near the edge was often only half the measured."}, "notes": ["Local fields would lower the index and the absorption most for light polarised perpendicular to its layers. In our tests on four layered semiconductors, that index less the one within the layers was 0.2 to 0.6 too high, so a large birefringence may be half the real one, and a small one many times too small or of the wrong sign.", "The onsets share the error of HSE06's gap. In our tests on nine compounds of Pd, Pt or Ir without moments, none an oxide, fluoride or chloride, HSE06 missed the measured gap by 0.3 eV on average, either way.", "Coordinates of k are in the reciprocal axes of the conventional cell.", "The remaining notes are on the crystal's structure and ground state.", "r²SCAN+rVV10 puts Cu's and Ag's filled d levels too high, so such a compound's gap is typically 1 to 2 eV too narrow, and can close."], "values": {"refractive_index_at_long_wavelengths": 2.32, "electronic_permittivity": 5.38, "refractive_index_at_589_nm": 2.58, "refractive_index_at_589_nm_by_polarisation": {"at 40° from a": 2.1, "at 37° from b": 2.7, "at 33° from c": 2.87}, "birefringence_at_long_wavelengths": 0.519, "birefringence_at_589_nm": 0.764, "abbe_number": null, "onset_of_direct_absorption_at_1_per_μm_eV": 2.37, "onset_above_band_gap_eV": 0.09, "onset_of_direct_absorption_at_10_per_μm_eV": 2.62, "direct_absorption_at_589_nm_per_μm": 0, "efficiency_of_an_ideal_solar_cell_0.5_μm_thick_by_direct_absorption_percent": 14.4}, "structure": {"cell": {"a": 4.625, "b": 6.986, "c": 9.143, "alpha": 112.74, "beta": 97.28, "gamma": 99.13}, "sites": [["Ag", "2i", 0.2121, 0.4221, 0.3938], ["Pd", "2i", 0.1888, 0.5143, 0.8446], ["Br", "2i", -0.0071, 0.7578, 0.0618], ["Br", "2i", 0.3597, 0.2562, 0.6239], ["Br", "2i", 0.3525, 0.8001, 0.7609]], "relaxed_in": "r²SCAN+rVV10", "starting_structure": "a calculated one from the Alexandria database"}, "ground_state": {"method": "r²SCAN+rVV10", "program": "dft", "energy_above_hull_meV_per_atom": 29, "magnetic_order": "none"}, "notes_on_the_results": {"notes": ["Every transition is moved up by 1.05 eV, which makes the least direct gap 2.35 eV, as in HSE06. The band gap in HSE06 is 2.28 eV, and without phonons nothing is absorbed between the two.", "The transition across r²SCAN+rVV10's least direct gap, at a point near k = (0.19, −0.36, 0.58), is weak: its Kane energy 2|p|²/m is 0.03 eV, as a mean over polarisations. No transition at that point up to 3.0 eV higher has a mean Kane energy of 1 eV.", "The polarisations' onsets lie close together: their spread, from where one reaches 1 per μm to where all do, is 0.06 eV.", "Up to 9 eV, the mean ε₂, smoothed by 0.1 eV, has peaks of 4.1 at 3.1 eV, 5.6 at 4.4 eV, 3.8 at 5.9 eV and 4.6 at 7.2 eV.", "The mean index rises by 0.2957 from 656 to 486 nm, for an Abbe number of 5.3, which doesn't count, since the crystal absorbs at or near those wavelengths.", "Sunlight (AM1.5G) offers 9.3 mA/cm² above the band gap of 2.28 eV, of which a film 500 nm thick on a mirror, with no reflection at its front, absorbs 7.9 by direct transitions. With only the radiative loss of a perfect absorber with that gap, a film's efficiency would be 14.4%."]}, "run_times": {"this_property": ["HSE06 single point with band energies (10 atoms, 72 k-points, bands at 7 k-points): 28 s on 32 vCPUs (Intel Xeon).", "r²SCAN+rVV10 single point with independent-particle optics (10 atoms, 72 k-points, 36-point k-mesh for the optics, 116 bands, k·p interpolation between the k-points): 2.2 min on 4 vCPUs (Intel Xeon).", "r²SCAN+rVV10 single point with independent-particle optics (10 atoms, 72 k-points, 1 k-point for the optics, 26 empty bands): 65 s on 4 vCPUs (Intel Xeon).", "Together these used 28 vCPU-minutes."]}}